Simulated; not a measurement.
{"formula": "Li4Nd3Ge4", "space_group": "Immm", "property": "surface energy and work function", "of": {"face": "(1 0 0)", "termination": "Li4Nd3Ge4, with Li4Nd3Ge4 at 2.21 Å beneath it as cut"}, "method": {"name": "r²SCAN on a slab", "program": "our DFT code", "known_error": "In our r²SCAN tests, work functions were 0.2 eV too low on average and up to 0.7 (37 faces of 16 crystals), and five elements' mean surface energies within 21% of measurement; compounds' are untested."}, "notes": ["The surface stress is rough: in our test on one face of a metal, it went from 0.8 to 1.9 N/m with the mesh and the thickness.", "The cut breaks 15.9 Nd–Ge (3.09 to 3.20 Å), 7.9 Li–Ge (2.64 Å) and 7.9 Li–Nd (3.12 Å) bonds per nm², for the two new faces together.", "The slab is bare and stoichiometric. A learned potential (PET-OMat) chose its cut and starting positions, from which r²SCAN relaxed it. A reconstruction may have been missed, and no other thickness was tried.", "The remaining notes are on the crystal's structure and ground state.", "Nd is calculated as trivalent, with its 4f electrons held in the core, so their moment and levels are left out. Its PAW file is pslibrary's, regenerated with an added f projector that was set by agreement with VASP."], "values": {"surface_energy_J_per_m2": 1.23, "work_function_eV": 3.51, "tensile_surface_stress_averaged_over_directions_N_per_m": 0.2, "outer_atoms_move_out_from_slab_middle_A": {"Li": 0.27, "Nd": -0.17, "Ge": {"least": -0.24, "greatest": 0.07}}}, "structure": {"cell": {"a": 4.426, "b": 6.837, "c": 14.737}, "sites": [["Li", "8l", 0, 0.3097, 0.3285], ["Nd", "2a", 0, 0, 0], ["Nd", "4j", 0.5, 0, 0.3684], ["Ge", "4h", 0, 0.1839, 0.5], ["Ge", "4i", 0, 0, 0.2132]], "relaxed_in": "r²SCAN", "starting_structure": "a measured one from the Crystallography Open Database", "slab": {"atoms": 55, "thickness_A": 11.1, "surface_cell": {"a": 6.84, "b": 14.74, "gamma": 90.0}}}, "ground_state": {"method": "r²SCAN", "program": "our DFT code", "energy_above_hull_meV_per_atom": 0, "magnetic_order_without_4f_moments": "none"}, "run_times": {"this_property": ["The learned potential PET-OMat, first guess at the structure, which DFT may not use (11 atoms): 10 s on 4 vCPUs (AMD EPYC).", "The learned potential PET-OMat, screening and relaxations of candidate slabs, 3 runs (at most 112 atoms): from 74 s (1 face) to 5.4 min (13 faces) on 16 vCPUs (AMD EPYC), summing to 8.3 min.", "Our DFT code, r²SCAN relaxation in a fixed cell, 4 runs (cell with vacuum): from 37 s (22 atoms, 45 k-points, 4 steps) to 71 s (44 atoms, 30 k-points, 5 steps) on 16 vCPUs (AMD EPYC), summing to 3.3 min.", "Our DFT code, r²SCAN single point, 8 runs: from 30 s (11 atoms, 960 k-points) to 67 s (44 atoms, 56 k-points, cell with vacuum) on 16 vCPUs, summing to 5.8 min.", "Together these used 4.7 vCPU-hours.", "These runs were for 4 cuts of its faces together."]}}